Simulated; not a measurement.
{"formula": "BaB4O6F2", "space_group": "P2_1/c", "property": "relaxed structure and formation energy", "method": {"name": "r²SCAN", "program": "dft", "known_error": "On oxides and halides in our tests, it missed measured formation enthalpies by 0.07 eV per atom and volumes by 1% on average. Its competing phases and elements may have used any of our builds. Put on one zero, their energies agreed within 0.13 meV per atom in nine of ten, but about one magnetic run in fifty ended in another state."}, "notes": ["A learned potential took the relaxation's first steps, and DFT finished it. No distortion of lower symmetry was looked for, except any that an order of spins or orbitals brings, so the crystal may be unstable against one.", "The hull is built from a list of measured and predicted phases of these elements, in the same method. Most of those were relaxed by a learned potential and then loosely by DFT, which in a few left the potential's cell as it was.", "A label such as B1 counts that element's sites, in the structure's order.", "The formation energy is relative to bcc Ba, α-rhombohedral B, O₂ molecules and F₂ molecules.", "Our list of phases has no other structure of this formula, so none was compared.", "The gap in r²SCAN is typically 20 to 30% too narrow, by our tests."], "values": {"formation_energy_eV_per_atom": -2.963, "energy_above_hull_meV_per_atom": 0, "cohesive_energy_eV_per_atom": 6.47, "band_gap_eV": 7.34, "gap_is_direct": false, "least_direct_gap_eV": 7.44, "density_g_per_cm3": 3.58, "volume_Å3_per_atom": 11.23, "magnetic_order": "none", "dimensions_of_bonding": 3, "is_polar": false, "nearest_neighbours_Å": {"B–O": 1.36, "B–F": 1.45, "Ba–O": 2.67}, "neighbours": {"Ba": "8 O (7 at 2.67 to 2.98 and 1 at 3.41 Å) and 4 F at 2.91 to 3.20 Å [1 more O at 3.55 Å]", "B1 and B3": "1 F at 1.45 Å and 3 O at 1.44 to 1.47 Å", "B2 and B4": "3 O at 1.36 to 1.39 Å", "O1, O3, O4 and O5": "2 B at 1.36 to 1.47 Å (119 to 133° apart) and 1 Ba at 2.67 to 2.98 Å", "O2": "2 B at 1.44 and 1.45 Å (122° apart) and 2 Ba at 2.76 and 2.80 Å", "O6": "2 B at 1.37 and 1.46 Å (128° apart) and 2 Ba at 2.96 and 3.41 Å", "F1 and F2": "1 B at 1.45 Å and 2 Ba at 2.91 to 3.20 Å"}, "shortest_distances_of_other_pairs_Å": {"Ba–B": 3.27}, "lowest_mixture_of_other_formulas": [{"formula": "BaB5O7F3", "space_group": "Cmc2_1", "share_of_atoms": 0.41, "formation_energy_eV_per_atom": -2.936, "structure_is_by_analogy": true}, {"formula": "BaB2O3F2", "space_group": "P2_1", "share_of_atoms": 0.308, "formation_energy_eV_per_atom": -3.205, "structure_is_from": "our own calculations"}, {"formula": "BaB8O13", "space_group": "P4_122", "share_of_atoms": 0.282, "formation_energy_eV_per_atom": -2.699}], "energy_above_that_mixture_meV_per_atom": -11}, "structure": {"cell": {"a": 6.647, "b": 7.743, "c": 13.03, "beta": 119.45}, "sites": [["Ba", "4e", 0.185, 0.1354, 0.2239], ["B", "4e", 0.1195, 0.2144, 0.945], ["B", "4e", 0.1939, 0.6805, 0.0222], ["B", "4e", 0.2617, 0.6813, 0.2236], ["B", "4e", 0.4629, 0.7164, 0.9369], ["O", "4e", 0.0366, 0.2032, 0.5177], ["O", "4e", 0.0568, 0.7129, 0.6781], ["O", "4e", 0.2562, 0.6838, 0.9353], ["O", "4e", 0.3332, 0.2076, 0.4604], ["O", "4e", 0.3467, 0.6631, 0.1389], ["O", "4e", 0.4543, 0.7498, 0.8317], ["F", "4e", 0.1753, 0.0369, 0.9833], ["F", "4e", 0.2066, 0.5116, 0.2498]], "relaxed_in": "r²SCAN", "before_relaxation": {"source": "a calculated one from the Open Quantum Materials Database", "space_group": "P2_1/c", "cell": {"a": 6.6, "b": 7.51, "c": 12.936, "beta": 119.2}, "sites": [["Ba", "4e", 0.1913, 0.1321, 0.2253], ["B", "4e", 0.1265, 0.2167, 0.9472], ["B", "4e", 0.1869, 0.6722, 0.0186], ["B", "4e", 0.26, 0.6798, 0.2218], ["B", "4e", 0.4562, 0.7107, 0.9334], ["O", "4e", 0.046, 0.1947, 0.5209], ["O", "4e", 0.0503, 0.7151, 0.6759], ["O", "4e", 0.2464, 0.6737, 0.9295], ["O", "4e", 0.3421, 0.2054, 0.4616], ["O", "4e", 0.343, 0.658, 0.1358], ["O", "4e", 0.4527, 0.742, 0.8281], ["F", "4e", 0.1838, 0.0323, 0.9881], ["F", "4e", 0.2147, 0.5043, 0.2552]]}}, "notes_on_the_results": {"notes": ["Through its 8 O and 4 F, Ba shares edges with 3 Ba and 7 B, and corners with 2 Ba and 6 B. Through its 3 O and 0 to 1 F, each B shares edges with 0 to 3 Ba, and corners with 0 to 4 Ba and 3 B (B–O–B 119 to 133°).", "The relaxed crystal is itself among the listed phases, one from OQMD.", "No moments survive from a start with parallel spins.", "The band gap is indirect, from the zone-boundary point k = (0.5, 0.5, −0.5) to Γ. The least direct gap lies at Γ. Here k is in the reciprocal axes of the conventional cell."]}, "run_times": {"relaxation_and_ground_state": ["The learned potential PET-MAD, first guess at the structure, which DFT may not use (52 atoms): 29 s on 4 vCPUs (Intel Xeon).", "r²SCAN single point, 2 runs (52 atoms): 19 s (18 k-points, spin-polarised) and 19 s (72 k-points) on 16 vCPUs (AMD EPYC).", "r²SCAN relaxation (52 atoms, 18 k-points, 5 steps): 12 s on 16 vCPUs (AMD EPYC).", "r²SCAN single point with band energies, 2 runs (52 atoms, 18 k-points): 17 s (bands at 21 k-points) and 30 s (bands at 69 k-points) on 16 vCPUs (AMD EPYC).", "Together these used 28 vCPU-minutes."]}}